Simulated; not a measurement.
{"formula": "Ca3Ni3PdO8", "space_group": "R-3m", "property": "effective masses", "method": {"name": "r²SCAN+U without spin–orbit coupling or phonons, as the bare bands' conductivity masses, averaged over each edge's carriers at 300 K", "program": "The DFT code and BoltzTraP2 26.3.1", "known_error": "We have no test on magnets, whose masses depend strongly on the functional and the U."}, "notes": ["A carrier's mass is the harmonic mean over directions.", "The distance to the next band is the least at one k-point, among the states within 0.1 eV of the edge.", "The moments are held in their order, which a real crystal may have lost at 300 K. Another order, even of nearly the same energy, can halve or double a heavy mass.", "Values are capped at 50 mₑ. A heavier mass is only rough, and the interpolation's noise can make it far too light.", "These masses can depend strongly on the U, and with the same U two codes differed by a quarter in one of our tests. Real carriers in such a crystal may hop as small polarons, which are left out.", "The remaining notes are on the crystal's structure and ground state.", "In our tests on oxides of divalent Mn or Ni, the gap in r²SCAN with a U was mostly too narrow, by up to 1.8 eV.", "r²SCAN+U can choose the wrong magnetic order, or give one to a crystal that really has none."], "caution": "Some of these results are doubtful; see the notes after them.", "structure": {"cell": {"a": 6.257, "c": 15.488}, "sites": [["Ca", "9d", 0.5, 0, 0.5], ["Ni", "9e", 0.5, 0, 0], ["Pd", "3a", 0, 0, 0], ["O", "6c", 0, 0, 0.2584], ["O", "18h", 0.1598, 0.8402, 0.0687]], "relaxed_in": "r²SCAN+U (U = 2.4 eV on Ni)", "starting_structure": "a calculated one from the Alexandria database"}, "values": {"electron_mass_mₑ": 1.0, "electron_masses_by_direction_mₑ": {"in the ab plane": 0.92, "along c": 1.2}, "electron_density_of_states_mass_mₑ": 2.1, "effective_density_of_conduction_states_at_300_K_per_cm3": 7.4e+19, "distance_to_the_next_conduction_band_of_its_spin_eV": 0.31, "hole_mass_mₑ": 2.8, "hole_masses_by_direction_mₑ": {"in the ab plane": 1.9, "along c": "over 50"}, "hole_density_of_states_mass_mₑ": 5.0, "effective_density_of_valence_states_at_300_K_per_cm3": 2.8e+20, "distance_to_the_next_valence_band_of_its_spin_eV": 0.0}, "ground_state": {"method": "r²SCAN+U", "program": "dft", "energy_above_hull_meV_per_atom": 40, "magnetic_order": "antiferromagnetic"}, "notes_on_the_results": {"notes": ["Holes: 1.87 mₑ in the ab plane and 82 along c, with a harmonic mean of 2.77. Their density-of-states mass, with all bands and valleys, is 5.01 mₑ. Two bands of one spin meet at the edge.", "The gap of these bands, 1.72 eV, is well under HSE06's, 2.90, but HSE06 can overstate the gaps of such compounds, so either may be the nearer.", "The magnetic cell is twice as large as the crystal's primitive cell. That folds the bands, so the next band can be the same one, brought from another wavevector."]}, "run_times": {"this_property": ["r²SCAN+U single point with band energies, 5 runs (30 atoms, 108 k-points, spin-polarised): from 30 s (bands at 28 k-points) to 2.6 min (bands at 320 k-points) on 16 vCPUs (AMD EPYC), summing to 7.7 min.", "BoltzTraP2, band interpolation and Boltzmann transport (30 atoms, 16 bands, 354 irreducible k-points): 6 s on 4 vCPUs (AMD EPYC).", "Together these used 2.1 vCPU-hours."]}}